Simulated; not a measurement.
{"formula": "FrClF3", "space_group": "I4/mmm", "property": "refractive index and optical absorption", "method": {"name": "r²SCAN by independent particles, moved to HSE06's gap, without excitons, local fields, phonons or spin–orbit coupling", "program": "dft", "known_error": "In our tests on 54 crystals with direct gaps over 1.2 eV, it missed the refractive index measured below the gap by 3% on average, while Abbe numbers were about a quarter too high, and absorption near the edge was often only half the measured."}, "notes": ["The onsets rest on HSE06's gap, which is too narrow in such halides, and leave out excitons, which lower a real edge and so take back part of that error. In our tests on five, that gap lay from 1.5 eV under the measured edge of absorption to 0.3 above it.", "Coordinates of k are in the reciprocal axes of the conventional cell.", "The remaining notes are on the crystal's structure and ground state.", "Nearly all the compounds of Fr from which the hull is built are copies of like elements' compounds, so a missing competing phase is likelier than usual.", "The gap of a halide in r²SCAN is typically 25 to 35% too narrow, by our tests."], "structure": {"cell": {"a": 6.724, "c": 9.473}, "sites": [["Fr", "4d", 0, 0.5, 0.25], ["Cl", "2a", 0, 0, 0], ["Cl", "2b", 0, 0, 0.5], ["F", "4e", 0, 0, 0.1978], ["F", "8h", 0.3086, 0.3086, 0]], "relaxed_in": "r²SCAN", "starting_structure": "a guess, made by putting other elements into another crystal's structure, with its cell estimated from like compounds, by learned potentials and a fit to DFT's volumes"}, "values": {"refractive_index_at_long_wavelengths": 1.7, "electronic_permittivity": 2.89, "refractive_index_at_589_nm": 1.74, "refractive_index_at_589_nm_by_polarisation": {"across c": 1.76, "along c": 1.69}, "birefringence_at_long_wavelengths": 0.052, "birefringence_at_589_nm": 0.068, "abbe_number": 26, "onset_of_direct_absorption_at_1_per_μm_eV": 4.66, "onset_above_band_gap_eV": 0.02, "onset_of_direct_absorption_at_10_per_μm_eV": 4.66, "direct_absorption_at_589_nm_per_μm": 0, "efficiency_of_an_ideal_solar_cell_0.5_μm_thick_by_direct_absorption_percent": 0.0}, "ground_state": {"method": "r²SCAN", "program": "dft", "energy_above_hull_meV_per_atom": 4, "magnetic_order": "none"}, "notes_on_the_results": {"notes": ["Every transition is moved up by 1.21 eV, which makes the least direct gap 4.66 eV, as in HSE06. That is also its band gap, to within 0.02 eV.", "The transition across r²SCAN's least direct gap, at the zone-boundary point k = (0.5, 0, 0.5), is weak: its Kane energy 2|p|²/m is 0.72 eV, as a mean over polarisations (1.1 across c and 0.02 along c). The first transition at that point whose mean Kane energy is 1 eV or more lies 1.49 eV higher. But absorption is strong just above that gap, so the transition across the least direct gap doesn't describe the edge.", "The polarisations' onsets lie close together: their spread, from where one reaches 1 per μm to where all do, is 0.07 eV.", "Up to 12 eV, the mean ε₂, smoothed by 0.1 eV, has peaks of 4.5 at 4.8 eV, 5.7 at 6.5 eV, 5.0 at 7.6 eV and 5.8 at 8.9 eV."]}, "run_times": {"this_property": ["HSE06 single point with band energies (10 atoms, 3×3×3 k-mesh, bands at 5 k-points): 12 s on 16 vCPUs (Intel Xeon).", "r²SCAN single point with independent-particle optics, 2 runs (10 atoms, 75 k-points): 14 s (1 k-point for the optics, 20 empty bands) and 5.5 min (41 empty bands, k·p interpolation between the k-points) on 4 vCPUs (Intel Xeon).", "Together these used 26 vCPU-minutes."]}}